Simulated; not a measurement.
{"formula": "CdSb2S4", "space_group": "C2/m", "property": "Mössbauer parameters", "of": {"nucleus": "121Sb"}, "method": {"name": "r²SCAN+rVV10", "program": "dft", "known_error": "In our tests its isomer shifts missed 16 measured ones by 0.5 mm/s on average, and its quadrupole couplings missed 83 measured ones of various elements, three of them Sb's, by 10% in the median."}, "notes": ["The parameters are for atoms at rest. Velocities are for the γ ray of 37.13 keV. The coupling is eQVzz, for the ground level's tabulated quadrupole moment Q of −543 mb (Stone, IAEA, INDC(NDS)-0833, 2021).", "The isomer shift is against InSb, from the density at the nucleus by a straight line that is fitted to the measured shifts of 16 sites. In our tests that line put InSb itself at +0.47 mm/s, and not at zero. How well it ranks similar crystals hasn't been tested.", "Spin–orbit coupling is left out, which can move the gradients at and beside Sb. In our tests it moved some heavy elements' by next to nothing, and Bi's in Bi₂Se₃ by over half.", "The remaining notes are on the crystal's structure and ground state.", "The gap in r²SCAN+rVV10 is typically 20 to 30% too narrow, by our tests."], "values": {"sites": {"Sb": {"isomer_shift_mm_per_s": -6.09, "quadrupole_coupling_mm_per_s": 9.43, "Vzz_1e21_V_per_m2": -21.5, "asymmetry": 0.16, "Vzz_axis": "at 34° to its shortest bond (to S)"}}}, "structure": {"cell": {"a": 12.883, "b": 3.851, "c": 7.93, "beta": 106.68}, "sites": [["Cd", "2a", 0, 0, 0], ["Sb", "4i", 0.2474, 0, 0.7591], ["S", "4i", 0.1415, 0, 0.3225], ["S", "4i", 0.3706, 0, 0.0646]], "relaxed_in": "r²SCAN+rVV10", "starting_structure": "a calculated one from the Alexandria database"}, "ground_state": {"method": "r²SCAN+rVV10", "program": "dft", "energy_above_hull_meV_per_atom": 26, "magnetic_order": "none"}, "notes_on_the_results": {"notes": ["By Löwdin's projections, Sb's valence shell holds 1.87 s and 2.36 p electrons, of which the p orbital along the axis of Vzz holds 0.90 electrons, and the two across it 0.73 each on average. These counts move charge from anions to cations, so they compare only between sites with like neighbours, and to about 0.03 electron. In our tests an imbalance of under 0.2 electron followed the gradient poorly. In a few test crystals an s electron was worth about −19 mm/s of shift, and a p electron +1."]}, "run_times": {"this_property": ["r²SCAN+rVV10 single point with electric field gradients (7 atoms, 225 k-points): 23 s on 4 vCPUs (Intel Xeon).", "r²SCAN+rVV10 single point (7 atoms, 225 k-points): 34 s on 4 vCPUs (Intel Xeon).", "Together these used 3.8 vCPU-minutes."]}}